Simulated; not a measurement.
{"formula": "NiCrV4O12", "space_group": "P1", "property": "Bader charges", "method": {"name": "r²SCAN+U (U = 2.4 eV on Ni, 1 eV on Cr and 1 eV on V), with Bader's analysis of the density", "program": "our DFT code", "known_error": "In our tests on over 100 crystals, our DFT code's and VASP's mean charges of an element differed by 0.01 e in the median, and by about 0.3 e at most, in perchlorates, where our DFT code's match a calculation with all the electrons."}, "notes": ["Sites are numbered by element in the order of the structure's list, and are given only where an element's atoms differ by 0.05 e or more.", "A Bader charge is not an oxidation state: in a salt it's usually smaller, and in an alloy it also counts how the atoms share the space.", "Our own script averages the atoms' charges, and gives any maximum of the density on a bond between two like atoms of a non-metal or metalloid to those atoms.", "The remaining notes are on the crystal's structure and ground state.", "In our tests on oxides, the gap in r²SCAN with a U missed measured ones by 0.5 eV on average, and was about as often too wide as too narrow.", "r²SCAN+U can choose the wrong magnetic order, or give one to a crystal that really has none.", "With a U, an order of the d orbitals can distort a crystal far more than it really does."], "caution": "The crystal's structure or ground state is in some doubt; see the notes after the results.", "values": {"mean_charges_e": {"Ni": 1.42, "Cr": 1.95, "V": 2.28, "O": -1.04}, "charges_of_unlike_sites_e": {"V1": 2.33, "V2": 2.18, "V3": 2.31, "V4": 2.32, "O1": -1.02, "O2": -1.05, "O3": -1.01, "O4": -1.06, "O5": -1.12, "O6": -0.99, "O7": -1.09, "O8": -1.03, "O9": -1.02, "O10": -1.05, "O11": -1.1, "O12": -0.96}, "mean_basin_volumes_Å3": {"Ni": 9.1, "Cr": 7.8, "V": 7.6, "O": 15.3}}, "structure": {"cell": {"a": 5.667, "b": 6.632, "c": 6.692, "alpha": 84.02, "beta": 75.55, "gamma": 74.14}, "sites": [["Ni", "1a", 0, 0, 0], ["Cr", "1a", 0.4976, 0.8359, 0.165], ["V", "1a", 0.4784, 0.3077, 0.2898], ["V", "1a", 0.4831, 0.7212, 0.6866], ["V", "1a", 0.9873, 0.525, 0.882], ["V", "1a", 0.988, 0.1203, 0.4724], ["O", "1a", 0.0108, 0.2945, 0.0114], ["O", "1a", 0.1169, 0.9468, 0.2807], ["O", "1a", 0.1765, 0.3004, 0.43], ["O", "1a", 0.2797, 0.5434, 0.737], ["O", "1a", 0.3833, 0.878, 0.9061], ["O", "1a", 0.4676, 0.5462, 0.1844], ["O", "1a", 0.5388, 0.8385, 0.4474], ["O", "1a", 0.5874, 0.1168, 0.1147], ["O", "1a", 0.6779, 0.2555, 0.4624], ["O", "1a", 0.7864, 0.5498, 0.7209], ["O", "1a", 0.8638, 0.734, 0.0478], ["O", "1a", 0.9924, 0.0021, 0.6994]], "relaxed_in": "r²SCAN+U (U = 2.4 eV on Ni, 1 eV on Cr and 1 eV on V)", "starting_structure": "a calculated one from the Alexandria database"}, "ground_state": {"method": "r²SCAN+U", "program": "our DFT code", "energy_above_hull_meV_per_atom": 53, "magnetic_order": "ferrimagnetic"}, "notes_on_the_results": {"notes": ["The remaining notes are on the crystal's structure and ground state.", "The crystal's relaxation began in space group C2 with 18 atoms in the primitive cell, and didn't keep that symmetry.", "Against the structure on which the magnetic orders were first compared, the lowest one's relaxation strains the crystal by up to 1.2% and shifts atoms by up to 0.12 Å."]}, "run_times": {"this_property": ["Our DFT code, r²SCAN+U single point with Bader charges (18 atoms, 384 k-points, spin-polarised): 3.3 min on 16 vCPUs (AMD EPYC)."]}}